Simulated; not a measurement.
{"formula": "Fe4Rh3", "space_group": "I4/mmm", "property": "magnetic ground state among collinear orders", "method": {"name": "r²SCAN", "program": "dft", "known_error": "On metals of V to Ni other than oxides and halides in our tests, it told rightly whether a magnet has a net moment or is an antiferromagnet in 82 of 96, made strong magnets' net moments 14% too large on average, and gave moments to 13 of 22 that have no magnetic order. Its competing phases and elements may have used any of our builds. Put on one zero, their energies agreed within 0.13 meV per atom in nine of ten, but about one magnetic run in fifty ended in another state."}, "notes": ["The moments are spins alone, and a site's is that within a sphere whose radius is about 0.4 of its atom's shortest bond.", "A label such as Fe1 counts that element's sites, in the structure's order.", "Moments that are too large can reverse the polarisation's sign, as they do in iron.", "r²SCAN puts the magnetic metals Cr, Fe and Co too low in energy beside many of their compounds, so one that has been made can seem unstable, most of all where that element is among its competing phases.", "In our tests r²SCAN made most magnetic metals' net moments too large, a few by over half. A weak moment can be several times too large, and even a large one may not be real."], "caution": "Some of these results are doubtful; see the notes after them.", "values": {"magnetic_order": "ferromagnetic", "kind_of_order_is_decided_in_this_method": true, "net_moment_μB_per_formula_unit": 15.16, "magnetisation_T": 1.93, "site_moments_μB": {"Fe1": 3.14, "Fe2": 3.18, "Rh1": 1.02, "Rh2": 1.02}, "spin_polarisation_at_fermi_level_percent": -52, "list_of_orders": [{"order": "parallel spins", "energy_meV_per_magnetic_atom": 0}, {"order": "spins opposed in none of the Fe1–Fe2 pairs at 2.53 Å, none of the Fe2–Fe2 pairs at 3.08 Å and all of the Fe1–Fe1 pairs at 5.21 Å", "energy_meV_per_magnetic_atom": 16.2}, {"order": "spins opposed in none of the Fe1–Fe2 pairs at 2.53 Å, all of the Fe2–Fe2 pairs at 3.08 Å and none of the Fe1–Fe1 pairs at 5.21 Å", "energy_meV_per_magnetic_atom": 78}, {"order": "spins opposed in all of the Fe1–Fe2 pairs at 2.53 Å, all of the Fe2–Fe2 pairs at 3.08 Å and none of the Fe1–Fe1 pairs at 5.21 Å", "energy_meV_per_magnetic_atom": 417}]}, "structure": {"cell": {"a": 2.913, "c": 21.582}, "sites": [["Fe", "4e", 0, 0, 0.1391], ["Fe", "4e", 0, 0, 0.4286], ["Rh", "2a", 0, 0, 0], ["Rh", "4e", 0, 0, 0.2928]], "relaxed_in": "r²SCAN", "starting_structure": "a calculated one from the Alexandria database"}, "ground_state": {"method": "r²SCAN", "program": "dft", "energy_above_hull_meV_per_atom": 82}, "notes_on_the_results": {"notes": ["By their coarse meshes of k-points, the list's energies can be several meV off.", "The polarisation is averaged over about 0.1 eV, and is negative since it favours the minority spin.", "This is the lowest state found from 19 collinear starts. The list's distances and energies, per Fe, are from rougher runs with fewer k-points, on the structure relaxed from parallel spins. With the two compared states relaxed and with the full k-points, the best other state lies 10.2 meV per Fe higher. The list leaves out further states, from +83 up.", "The ground state leaves out spin–orbit coupling, which is strong on Rh, and can change or remove the moments, and with them the order and any gap."]}}